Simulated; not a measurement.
{"material": "amorphous Nd₀.₆Sc₀.₄O₁.₂₉N₀.₁₄ on monolayer WSe₂", "family": "amorphous insulators on monolayer channels", "design": {"channel": "WSe2", "host": "Nd", "guest": "Sc", "share": 0.4, "nitrogen": 0.1}, "what": "one cell of amorphous Nd₀.₆Sc₀.₄O₁.₂₉N₀.₁₄", "formula": "Nd24Sc16N6O51", "method": "Quenched from the melt with the learned potential PET-MAD, which also gave the vibrations, and relaxed with its cell in r²SCAN (our DFT code). The gap with vibrations is from one snapshot, so its difference from the gap at rest is noisy. A gap is at Γ. It passes over one filled level for every 20 anions, and up to as many empty ones that are spread over fewer than ten atoms. The optical permittivity is from r²SCAN in VASP.", "check_against_measurements": {"summary": "This method failed its check, against 20 barriers for holes by photoemission on MoS₂ and WS₂ of one or more layers. A change of insulator was 1.31 eV off (root mean square), where 0.5 was allowed and predicting no change gives 1.28. The values were 1.0 eV off, and the worst, one each of TiO₂ and ZnO, 2.5 eV. Three changes of channel on silica were 0.95 eV off, against 0.57. Six conduction edges by internal photoemission were from 0.4 eV too low to 1.4 eV too high. These figures are from before hydrogen was tethered to the anions in the melt. The channel's gap, which the barrier for electrons subtracts, is unchecked, as are the density, the permittivity and the bonds.", "properties": {}}, "known_limit": "Where our DFT code holds a lanthanide's 4f shell in the core, it uses pslibrary's PAW files with an added f projector. That projector was set by agreement with VASP, so a repeat in VASP isn't wholly independent.", "caveats": ["The learned potential treated Nd as La. DFT has Nd with its 4f shell in the core, so the edges leave out any 4f levels.", "By our own rule, a cell is partly crystallised if its cations' strongest Bragg peak is over half a perfect crystal's. Glassy ones have 0.15 to 0.4 of it, and some lie between.", "The hybrid's gaps of these glasses can miss those of real films by about 2 eV either way. Silica's is 9.9 eV against a measured 8.9 (Afanas'ev and Stesmans, 2000)."], "quench_ps": 14.1, "partly_crystallised": false, "density_g_cm3": 5.7, "optical_permittivity_zz": 4.407, "gap_ev": {"r2scan": 2.668, "hse06": 3.463, "dielectric_dependent_pbe0": 4.025, "dielectric_dependent_pbe0_with_vibrations": 3.963}, "cations": {"Nd": {"anions_around": 6.542, "median_bond_angstrom": 2.425}, "Sc": {"anions_around": 5.5, "median_bond_angstrom": 2.119}}, "largest_force_left_ev_angstrom": 0.034, "structure_from_learned_potential": {"lattice_angstrom": [[11.602, 0.0, 0.0], [0.0, 11.602, 0.0], [0.0, 0.0, 11.602]], "sites_fractional": [["O", 0.4289, 0.1232, 0.9405], ["Sc", 0.8263, 0.038, 0.4679], ["N", 0.9688, 0.1046, 0.5379], ["O", 0.8334, 0.8529, 0.7116], ["Nd", 0.4959, 0.4393, 0.3144], ["Sc", 0.0964, 0.1214, 0.417], ["N", 0.0529, 0.7564, 0.2504], ["Nd", 0.303, 0.0893, 0.7744], ["O", 0.0189, 0.2521, 0.3205], ["O", 0.686, 0.9817, 0.8379], ["Nd", 0.8726, 0.8582, 0.2501], ["O", 0.6792, 0.0878, 0.5403], ["Sc", 0.9413, 0.2353, 0.6533], ["O", 0.2678, 0.3091, 0.8186], ["O", 0.504, 0.6354, 0.3873], ["Nd", 0.244, 0.381, 0.6243], ["Nd", 0.9598, 0.5141, 0.6778], ["Nd", 0.555, 0.9714, 0.9868], ["O", 0.4885, 0.0057, 0.1795], ["Nd", 0.6086, 0.293, 0.5724], ["O", 0.6032, 0.7625, 0.0189], ["O", 0.1358, 0.5304, 0.7644], ["Sc", 0.3186, 0.8881, 0.5377], ["Nd", 0.9855, 0.5964, 0.1064], ["N", 0.8564, 0.5954, 0.466], ["O", 0.1865, 0.5657, 0.5409], ["O", 0.3861, 0.8655, 0.9389], ["O", 0.2816, 0.7672, 0.3664], ["O", 0.1658, 0.6573, 0.0517], ["Sc", 0.3345, 0.6158, 0.4597], ["Sc", 0.6897, 0.6239, 0.3912], ["O", 0.0755, 0.4247, 0.0442], ["Nd", 0.4693, 0.3172, 0.9595], ["N", 0.3576, 0.7225, 0.6051], ["N", 0.1978, 0.8741, 0.7441], ["O", 0.4089, 0.7005, 0.1424], ["O", 0.7796, 0.6004, 0.7348], ["O", 0.0223, 0.7183, 0.6224], ["O", 0.6763, 0.3068, 0.9236], ["Sc", 0.2512, 0.6847, 0.2033], ["Nd", 0.2379, 0.5004, 0.9317], ["Nd", 0.164, 0.3662, 0.2317], ["Nd", 0.1912, 0.8499, 0.9574], ["O", 0.6463, 0.4512, 0.452], ["O", 0.7974, 0.0413, 0.2976], ["O", 0.5525, 0.7404, 0.7877], ["Sc", 0.3694, 0.1342, 0.4386], ["O", 0.787, 0.2694, 0.2672], ["Nd", 0.867, 0.3911, 0.4063], ["Sc", 0.7337, 0.4469, 0.8283], ["O", 0.8024, 0.3086, 0.5791], ["O", 0.2734, 0.2896, 0.0773], ["O", 0.5916, 0.423, 0.7295], ["O", 0.9275, 0.2025, 0.0561], ["O", 0.006, 0.4958, 0.2764], ["O", 0.407, 0.4624, 0.5265], ["O", 0.6919, 0.5258, 0.2305], ["Nd", 0.3062, 0.0915, 0.1206], ["Nd", 0.7508, 0.7538, 0.8647], ["O", 0.7001, 0.0977, 0.0697], ["O", 0.169, 0.9618, 0.4721], ["O", 0.6628, 0.7405, 0.5395], ["Nd", 0.7456, 0.3705, 0.1021], ["O", 0.7517, 0.5438, 0.9831], ["O", 0.6904, 0.7595, 0.2693], ["Sc", 0.6983, 0.6628, 0.1197], ["O", 0.3005, 0.6777, 0.8502], ["Nd", 0.0224, 0.9349, 0.653], ["Sc", 0.9169, 0.1544, 0.2208], ["O", 0.4385, 0.5156, 0.9704], ["Sc", 0.1934, 0.6844, 0.6883], ["O", 0.557, 0.3155, 0.1513], ["O", 0.4982, 0.2416, 0.3985], ["O", 0.0319, 0.0221, 0.278], ["Sc", 0.8328, 0.7389, 0.5769], ["O", 0.0435, 0.3552, 0.5818], ["Nd", 0.5469, 0.598, 0.6335], ["O", 0.8761, 0.8714, 0.4661], ["Sc", 0.3891, 0.8142, 0.7638], ["O", 0.9816, 0.1297, 0.7914], ["O", 0.2816, 0.1841, 0.577], ["O", 0.887, 0.3636, 0.8002], ["O", 0.4254, 0.9687, 0.4241], ["Nd", 0.4819, 0.8254, 0.2869], ["Nd", 0.0486, 0.642, 0.4172], ["Sc", 0.4496, 0.6889, 0.9729], ["Nd", 0.6197, 0.1383, 0.2534], ["O", 0.2769, 0.5318, 0.2925], ["Nd", 0.6212, 0.931, 0.6463], ["O", 0.8445, 0.7475, 0.0726], ["O", 0.1849, 0.061, 0.9606], ["O", 0.251, 0.1701, 0.3193], ["Sc", 0.1539, 0.8931, 0.3023], ["Nd", 0.0877, 0.2419, 0.937], ["O", 0.2491, 0.8936, 0.161], ["Nd", 0.7958, 0.1405, 0.9016], ["N", 0.4261, 0.9665, 0.6754]]}, "structure_after_r2scan": {"lattice_angstrom": [[11.73, 0.335, -0.284], [0.335, 11.141, 0.052], [-0.284, 0.052, 11.344]], "sites_fractional": [["O", 0.4426, 0.1266, 0.9462], ["Sc", 0.8175, 0.0165, 0.4965], ["N", 0.9524, 0.1096, 0.5469], ["O", 0.8146, 0.8916, 0.6688], ["Nd", 0.4851, 0.459, 0.2445], ["Sc", 0.1007, 0.1599, 0.4755], ["N", 0.0601, 0.7603, 0.2423], ["Nd", 0.306, 0.1023, 0.7902], ["O", 0.0221, 0.2517, 0.337], ["O", 0.6744, 0.9662, 0.8444], ["Nd", 0.8578, 0.8769, 0.2308], ["O", 0.661, 0.104, 0.5267], ["Sc", 0.9324, 0.2325, 0.679], ["O", 0.3244, 0.3195, 0.8126], ["O", 0.5007, 0.6249, 0.3924], ["Nd", 0.2542, 0.387, 0.6306], ["Nd", 0.9753, 0.5126, 0.6766], ["Nd", 0.5588, 0.9589, 0.0037], ["O", 0.4963, 0.0086, 0.193], ["Nd", 0.5958, 0.3115, 0.557], ["O", 0.5922, 0.7438, 0.9953], ["O", 0.1513, 0.5159, 0.7676], ["Sc", 0.3069, 0.8902, 0.541], ["Nd", 0.9954, 0.6173, 0.1025], ["N", 0.8532, 0.5876, 0.4661], ["O", 0.1819, 0.5661, 0.5326], ["O", 0.384, 0.8623, 0.9499], ["O", 0.2817, 0.776, 0.3742], ["O", 0.1771, 0.6648, 0.0424], ["Sc", 0.3316, 0.6064, 0.4565], ["Sc", 0.6856, 0.6167, 0.3795], ["O", 0.0712, 0.4359, 0.0455], ["Nd", 0.5045, 0.3209, 0.9223], ["N", 0.3591, 0.7161, 0.6074], ["N", 0.1999, 0.8663, 0.7445], ["O", 0.4137, 0.6924, 0.1653], ["O", 0.793, 0.6035, 0.7214], ["O", 0.0174, 0.7142, 0.6388], ["O", 0.7078, 0.2821, 0.9064], ["Sc", 0.2455, 0.7002, 0.2079], ["Nd", 0.242, 0.4803, 0.9494], ["Nd", 0.1535, 0.3681, 0.238], ["Nd", 0.1922, 0.8633, 0.9574], ["O", 0.6582, 0.4453, 0.439], ["O", 0.8001, 0.049, 0.3264], ["O", 0.5661, 0.7545, 0.7543], ["Sc", 0.3683, 0.1433, 0.4278], ["O", 0.7831, 0.28, 0.2738], ["Nd", 0.8679, 0.3822, 0.4241], ["Sc", 0.7548, 0.4296, 0.8018], ["O", 0.7926, 0.3371, 0.6306], ["O", 0.2478, 0.2931, 0.0763], ["O", 0.5893, 0.4279, 0.7407], ["O", 0.9122, 0.2179, 0.0692], ["O", 0.9941, 0.5034, 0.2747], ["O", 0.4139, 0.4531, 0.5457], ["O", 0.6715, 0.527, 0.2112], ["Nd", 0.3162, 0.0995, 0.1178], ["Nd", 0.7416, 0.752, 0.8521], ["O", 0.7325, 0.0323, 0.0956], ["O", 0.1512, 0.9717, 0.4771], ["O", 0.6551, 0.7564, 0.5151], ["Nd", 0.7556, 0.3695, 0.0924], ["O", 0.7563, 0.5391, 0.9666], ["O", 0.6834, 0.7654, 0.2555], ["Sc", 0.7022, 0.6642, 0.1068], ["O", 0.3253, 0.654, 0.8508], ["Nd", 0.0231, 0.9263, 0.6522], ["Sc", 0.9135, 0.1558, 0.2393], ["O", 0.4355, 0.4909, 0.0251], ["Sc", 0.2044, 0.6777, 0.6964], ["O", 0.5762, 0.2999, 0.1256], ["O", 0.4829, 0.2558, 0.372], ["O", 0.0086, 0.0083, 0.2156], ["Sc", 0.8236, 0.7384, 0.5702], ["O", 0.0458, 0.3317, 0.5837], ["Nd", 0.5479, 0.6055, 0.6177], ["O", 0.8985, 0.8486, 0.4484], ["Sc", 0.3968, 0.8101, 0.7711], ["O", 0.9672, 0.1055, 0.8112], ["O", 0.2636, 0.1893, 0.5637], ["O", 0.9346, 0.3654, 0.8181], ["O", 0.4272, 0.9699, 0.4437], ["Nd", 0.4815, 0.8265, 0.3061], ["Nd", 0.0306, 0.6581, 0.4156], ["Sc", 0.4362, 0.6743, 0.9959], ["Nd", 0.6266, 0.1456, 0.265], ["O", 0.2783, 0.5254, 0.2839], ["Nd", 0.598, 0.9394, 0.6342], ["O", 0.8383, 0.7559, 0.0526], ["O", 0.1909, 0.0727, 0.9539], ["O", 0.2439, 0.1596, 0.3079], ["Sc", 0.1402, 0.9179, 0.2945], ["Nd", 0.0579, 0.2475, 0.9554], ["O", 0.2502, 0.9015, 0.1641], ["Nd", 0.8009, 0.0971, 0.9218], ["N", 0.4133, 0.971, 0.6867]]}, "run_times": ["r²SCAN and HSE06 on the channel in our DFT code, 2 runs (3 to 12 atoms): 24 to 45 s each on 16 vCPUs (AMD EPYC, Intel Xeon).", "melt, quench and vibrations of the glass with PET-MAD, 6 runs (97 atoms): 1,267 to 1,972 s each on 4 vCPUs (AMD EPYC, Intel Xeon).", "r²SCAN relaxation of the glass in our DFT code, 6 runs (97 atoms): 132 to 431 s each on 16 vCPUs (AMD EPYC, Intel Xeon).", "levels of the glass in our DFT code, once with HSE06 and twice with dielectric-dependent PBE0, 6 runs (97 atoms): 214 to 606 s each on 16 vCPUs (AMD EPYC, Intel Xeon).", "melt and quench of the film with PET-MAD, 16 runs (133 atoms): 885 to 2,456 s each on 4 vCPUs (AMD EPYC, Intel Xeon).", "relaxation of the sheet on the film with PET-MAD and D3, 16 runs (169 atoms): 259 to 741 s each on 4 vCPUs (AMD EPYC, Intel Xeon).", "r²SCAN+rVV10 relaxation of the stack in our DFT code, 15 runs (169 atoms): 97 to 375 s each on 16 vCPUs (AMD EPYC, Intel Xeon).", "r²SCAN+rVV10 relaxation of the stack in our DFT code, with no result as it stopped with an error, 2 runs: 35 to 36 s each on 16 vCPUs (AMD EPYC)."]}